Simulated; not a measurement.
{"formula": "CdZnSe2", "space_group": "P3m1", "property": "spontaneous polarisation and its reversal", "method": {"name": "r²SCAN+rVV10, by the Berry phase along a path from a relaxed non-polar structure, at 0 K", "program": "The DFT code, with our own scripts for that structure, the path, the branch and the barrier", "known_error": "In our tests on 22 ferroelectric phases, the polarisation at 0 K was typically 28% from the one measured at finite temperature and usually too high, by half or more in all five with barriers under 5 meV per atom. At worst it was 6.6 times the measured one in SrBi₂Ta₂O₉ and 3.5 times in Sn₂P₂S₆, or 1.9 and 2.3 times other published values, which we took up only after seeing those misses. No measurement tests the barrier or the field."}, "notes": ["The polarisation is the change from the reference, a non-polar structure halfway to the reversed crystal, on the one branch that the Berry phase follows over 6 points of a path from there to the crystal, which are interpolated and not relaxed. It is the charge that this route carries, and one that moves other atoms, or turns whole molecules, can give another size or the opposite sign.", "The reference was relaxed with its symmetry held, and is given with its own axes, origin and order of sites.", "The shifts of the crystal's sites run from the reference to the crystal, and are measured from the mean of the Se atoms.", "The reference is the top of the path. Another route could be easier.", "The ideal field comes from the path's steepest slope of the energy against the polarisation, with the whole crystal turning over at once. Real crystals switch at far lower fields, by moving the walls between domains, if they don't break down first.", "Of two far references that were found, DFT was given only the one that a learned potential, PET-OMat, chose after relaxing each itself. No value here is the potential's.", "The remaining notes are on the crystal's structure and ground state.", "The gap in r²SCAN+rVV10 is typically 20 to 30% too narrow, by our tests."], "caution": "Some of these results are doubtful; see the notes after them.", "values": {"spontaneous_polarisation_μC_per_cm2": 55.9, "switching_barrier_upper_bound_meV_per_atom": 174, "polar_well_depth_upper_bound_meV_per_atom": 174, "ideal_switching_field_upper_bound_MV_per_cm": 39.1, "its_components_along_the_axes_μC_per_cm2": {"c": 55.9}, "quanta_between_branches_μC_per_cm2": {"c": 108}, "shifts_along_the_polarisation_Å": {"Cd": 0.92, "Zn": 0.87, "Se1": 0.12, "Se2": -0.12}, "reference_band_gap_eV": 0.38, "reference_energy_above_the_crystal_meV_per_atom": 174, "reference_structure": {"space_group": "P-6m2", "cell": {"a": 4.399, "c": 5.942}, "sites": [["Cd", "1a", 0, 0, 0], ["Zn", "1d", "1/3", "2/3", 0.5], ["Se", "1b", 0, 0, 0.5], ["Se", "1c", "1/3", "2/3", 0]]}}, "structure": {"cell": {"a": 4.13, "c": 6.857}, "sites": [["Cd", "1a", 0, 0, 0], ["Zn", "1b", "1/3", "2/3", 0.492], ["Se", "1a", 0, 0, 0.3836], ["Se", "1b", "1/3", "2/3", 0.8476]], "relaxed_in": "r²SCAN+rVV10", "starting_structure": "a calculated one from the Open Quantum Materials Database"}, "ground_state": {"method": "r²SCAN+rVV10", "program": "dft", "energy_above_hull_meV_per_atom": 29, "magnetic_order": "none"}, "notes_on_the_results": {"notes": ["The path has a gap at every point that was calculated.", "The search went on to far references, which take a large shear, or a shift of over 1.2 Å for some atom or 0.56 Å as a root mean square, but any that DFT was given couldn't be relaxed, or changed too far as it relaxed.", "The remaining notes are on the crystal's structure and ground state.", "Another structure of this formula, one built by analogy in space group I-42d, lies 25 meV per atom below the crystal."]}, "run_times": {"this_property": ["r²SCAN+rVV10 relaxation, 3 runs (4 atoms): from 11 s (144 k-points, 7 steps) to 19 s (108 k-points, 13 steps) on 4 vCPUs (AMD EPYC), summing to 42 s.", "r²SCAN+rVV10 relaxation, 2 runs (4 atoms, 8 steps): 14 s (224 k-points) and 15 s (480 k-points) on 16 vCPUs (AMD EPYC).", "r²SCAN+rVV10 single point (4 atoms, 567 k-points): 8 s on 4 vCPUs (AMD EPYC).", "r²SCAN+rVV10 single point with band energies, 2 runs (4 atoms, 294 k-points): 8 s (bands at 13 k-points) and 21 s (bands at 109 k-points) on 4 vCPUs (AMD EPYC).", "r²SCAN+rVV10 single point with Berry-phase polarisation, 6 runs (4 atoms, 1,152 k-points): 38 to 50 s each on 4 vCPUs (AMD EPYC), summing to 4.7 min.", "The learned potential PET-OMat, screening of polarisation-switching paths (4 atoms, 2 paths): 14 s on 4 vCPUs (AMD EPYC).", "Together these used 33 vCPU-minutes."]}}